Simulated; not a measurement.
{"formula": "K2CuPt2O6", "space_group": "C2/m", "property": "refractive index and optical absorption", "method": {"name": "r²SCAN by independent particles, moved to HSE06's gap, without excitons, local fields, phonons or spin–orbit coupling", "program": "dft", "known_error": "We have no test on magnets, and in our tests on 54 other crystals with direct gaps over 1.2 eV, it missed the refractive index measured below the gap by 3% on average."}, "notes": ["The onsets share the error of HSE06's gap. In our tests on nine magnetic oxides of copper, HSE06's gap was always wider than the measured one, by 1.4 eV on average.", "The remaining notes are on the crystal's structure and ground state.", "r²SCAN can choose the wrong magnetic order, or give one to a crystal that really has none."], "caution": "Some of these results are doubtful; see the notes after them.", "structure": {"cell": {"a": 5.311, "b": 9.578, "c": 6.242, "beta": 105.88}, "sites": [["K", "4g", 0, 0.1594, 0], ["Cu", "2c", 0, 0, 0.5], ["Pt", "4h", 0, 0.3341, 0.5], ["O", "4i", 0.2768, 0, 0.3424], ["O", "8j", 0.2237, 0.1771, 0.6692]], "relaxed_in": "r²SCAN", "starting_structure": "a calculated one from the Alexandria database"}, "values": {"refractive_index_at_long_wavelengths": 2.07, "electronic_permittivity": 4.3, "refractive_index_at_589_nm": 2.13, "refractive_index_at_589_nm_by_polarisation": {"perpendicular to the ab plane": 1.91, "along a": 2.22, "along b": 2.24}, "birefringence_at_long_wavelengths": 0.294, "birefringence_at_589_nm": 0.334, "abbe_number": 26, "onset_of_direct_absorption_at_1_per_μm_eV": 3.44, "onset_above_band_gap_eV": 0.04, "onset_of_direct_absorption_at_10_per_μm_eV": 4.32, "direct_absorption_at_589_nm_per_μm": 0, "efficiency_of_an_ideal_solar_cell_0.5_μm_thick_by_direct_absorption_percent": 0.3}, "ground_state": {"method": "r²SCAN", "program": "dft", "energy_above_hull_meV_per_atom": 0, "magnetic_order": "antiferromagnetic", "kind_of_order_is_decided_in_this_method": false}, "notes_on_the_results": {"notes": ["Every transition is moved up by 2.45 eV, which makes the least direct gap 3.40 eV, as in HSE06. That is also its band gap.", "The transition across r²SCAN's least direct gap is forbidden or nearly so: its Kane energy 2|p|²/m is under 0.01 eV. No transition at that point up to 3.0 eV higher has a mean Kane energy of 1 eV.", "Some polarisation reaches 1 per μm at 3.42 eV, but from 3.49 to 3.90 eV none does, and only at 4.14 eV do they all. The first polarisation lies at 29° from b and the last at 4° from c, 76° apart. In between, the strongest absorption falls back to 0.00 per μm, at 3.64 eV.", "Up to 10 eV, the mean ε₂, smoothed by 0.1 eV, has peaks of 1.8 at 4.5 eV, 3.5 at 5.9 eV, 5.3 at 7.2 eV and 6.4 at 8.3 eV.", "The shift exceeds the gap that it corrects, so the strength of the absorption near the edge is uncertain. Where that absorption is strong, the index is uncertain too, even at long wavelengths. In a magnet one shift for all transitions is crude, and those within an ion's own shell, which colour many such crystals, are missing. If p, d or f levels of Pt form a band edge, spin–orbit coupling mixes them, which can brighten a weak or forbidden transition, though not one that parity forbids, and can shrink the spread between polarisations.", "A weaker band lies below the main absorption, and the onset at 1 per μm may be either's.", "The remaining notes are on the crystal's structure and ground state.", "The magnetic order is undecided, since the lowest states are too close to rank with confidence.", "The gap depends on the order: in r²SCAN and on the same k-points, another state, with a net moment of 1.0 μB per formula unit, has a gap that is 0.11 eV narrower.", "Without a U, the gap in r²SCAN of a compound with moments on an open d shell can be several times too narrow."]}, "run_times": {"this_property": ["HSE06 single point with band energies (22 atoms, 24 k-points, bands at 7 k-points, spin-polarised): 51 s on 16 vCPUs (Intel Xeon).", "r²SCAN single point with independent-particle optics (22 atoms, 120 k-points, 60-point k-mesh for the optics, 195 bands, k·p interpolation between the k-points, spin-polarised): 40 s on 16 vCPUs (AMD EPYC).", "r²SCAN single point with independent-particle optics (22 atoms, 120 k-points, 1 k-point for the optics, 49 empty bands, spin-polarised): 50 s on 16 vCPUs (Intel Xeon).", "Together these used 38 vCPU-minutes."]}}